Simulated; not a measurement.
{"material": "amorphous In₄₂Ga₂₈Sn₁₉Zn₁₁ oxide", "family": "amorphous oxide semiconductors", "design": {"base": "In", "second": "Zn", "second_percent": 11, "third": "Sn", "third_percent": 19, "fourth": "Ga", "fourth_percent": 28}, "nominal_atomic_percent": {"Ga": 11.02, "In": 16.54, "O": 60.63, "Sn": 7.48, "Zn": 4.33}, "method": "One cell of this glass, which learned potentials quenched from the melt and DFT then relaxed. One cell's values scatter about the glass's. Springs kept the hot anions from pairing. So fast a quench leaves more disorder than a real glass has, and the composition may really crystallise or unmix. VASP then calculated the cells in r²SCAN+rVV10 at one k-point, without spin. A cell counts as relaxed if no force is over 0.15 eV/Å. A learned potential proposes how the ions follow a strain or a field, and directions in which it slides are pinned. That can leave one cell's modulus a fifth too high. The moduli are Voigt's averages, an upper bound. Neighbours are counted within 1.32 times the cation's usual distance to its three nearest anions, and their means are over the cations. The mean bond length averages each kind of bond's median. The formation energy is from the elements' crystals and molecules, whose runs had their own cutoff and k-meshes, with no correction. The electrons' responses are plain r²SCAN's. ε∞ is from our DFT code, by perturbation theory on a 3×3×3 mesh, with the cells as VASP had relaxed them. The ions' part of κ is VASP's, with Born charges from a finite field at one k-point. The spectrum is VASP's, of independent electrons on a 3×3×3 mesh, with the empty bands raised by HSE06's shift. Tauc's line is fitted where α is 30,000 to 200,000 per cm, and no gap is given where it ends well below the cells' lowest transitions. The index is at 633 nm, from our DFT code's ε∞, with that spectrum's dispersion.", "check_against_measurements": {"summary": "Against measurements on dense films and bulk glasses of oxides and oxynitrides, this method's mean error, and its root-mean-square error in a change, were: density 1% low and 5% (45 cases); Young's modulus 18% low and 21% (29 cases); index 1% high and 3% (34 cases); dielectric constant κ 3% low and 37% (76 cases); Tauc gap 13% low and 23% (31 cases, and 1 with no value). Over amorphous materials of all sorts, they were 1% high and 2% for 50 bond lengths, and 1% high and 13% for 53 coordination numbers. No formation energy or thermal conductivity was compared. Those cases had ε∞ from VASP's finite field at one k-point, so the index and κ with our DFT code's ε∞ haven't been compared with measurements.", "properties": {"density": {"bar": "met", "least_change_taken_as_resolved": "12%"}, "Young's modulus": {"bar": "missed, with an error in a change of 21% (23% among films), against a bar of 11% and 64% for predicting no change", "least_change_taken_as_resolved": "26%"}, "refractive index": {"bar": "missed, with an error in a change of 4.1% among films, against a bar of 3.5% and 19% for predicting no change", "least_change_taken_as_resolved": "7%"}, "dielectric constant κ": {"bar": "missed, with an error in a change of 37% (45% among films), against a bar of 15% and 90% for predicting no change", "least_change_taken_as_resolved": "57%"}, "mean bond length": {"bar": "missed, with an error in a change of 2.7% among films, against a bar of 2% and 22% for predicting no change", "least_change_taken_as_resolved": "4%"}, "mean coordination number": {"bar": "missed, with an error in a change of 13% (15% among films), against a bar of 10% and 69% for predicting no change", "least_change_taken_as_resolved": "17%"}}}, "atoms_in_the_cell": {"Ga": 12, "In": 16, "O": 60, "Sn": 7, "Zn": 4}, "density_g_per_cm3": 6.243, "youngs_modulus_gpa": 95.473, "mean_coordination": 5.231, "mean_bond_length_angstrom": 2.058, "formation_energy_ev_per_atom": -1.813, "static_dielectric_constant": 14.157, "refractive_index": 2.106, "bulk_modulus_gpa": 96.317, "shear_modulus_gpa": 35.763, "electronic_dielectric_constant": 4.202, "hse06_gap_between_levels_at_gamma_ev": 2.409, "failures": [], "structure_from_the_learned_potential": {"cubic_cell_side_angstrom": 10.822, "positions_angstrom": {"Ga": [[2.96, 7.818, 2.647], [10.012, 4.058, 4.023], [10.533, 1.926, 8.827], [1.367, 4.208, 9.9], [7.646, 1.755, 3.278], [3.532, 9.55, 0.387], [8.548, 9.625, 2.224], [3.84, 1.559, 1.609], [2.901, 6.425, 10.561], [5.697, 9.742, 3.221], [4.583, 3.924, 10.55], [2.423, 0.223, 3.645]], "In": [[8.042, 6.845, 3.693], [5.432, 4.798, 3.593], [0.156, 2.028, 1.579], [2.47, 4.704, 2.592], [0.126, 9.491, 9.876], [1.84, 9.783, 6.515], [10.738, 6.403, 1.724], [1.718, 6.364, 7.251], [6.894, 9.287, 9.551], [6.465, 5.524, 8.917], [4.002, 8.278, 8.318], [5.715, 7.159, 1.201], [2.805, 1.06, 9.346], [4.186, 3.94, 7.494], [4.922, 10.739, 6.443], [8.248, 0.936, 0.14]], "O": [[6.931, 8.241, 2.555], [0.143, 3.792, 5.627], [7.103, 7.153, 10.254], [1.482, 6.678, 3.131], [3.914, 3.38, 1.332], [4.376, 2.519, 9.172], [10.593, 7.666, 10.77], [9.243, 2.822, 7.794], [4.178, 0.502, 0.191], [3.732, 2.209, 6.311], [2.603, 7.912, 0.81], [6.985, 2.12, 1.513], [5.923, 9.068, 7.581], [8.808, 8.496, 8.629], [3.462, 10.37, 7.964], [8.858, 3.192, 2.867], [5.472, 9.222, 4.983], [5.208, 6.479, 7.537], [2.877, 7.92, 6.455], [8.482, 5.714, 8.335], [4.458, 9.0, 2.075], [3.1, 4.606, 9.382], [8.498, 4.406, 5.601], [2.053, 1.194, 2.074], [3.167, 10.699, 5.309], [8.105, 7.957, 5.673], [6.864, 5.351, 2.156], [10.562, 6.578, 6.513], [8.618, 1.487, 4.937], [9.614, 8.219, 2.771], [4.419, 0.737, 3.203], [9.219, 5.448, 0.535], [1.109, 1.289, 4.658], [9.927, 0.424, 9.616], [0.457, 9.066, 7.856], [3.657, 3.823, 4.043], [8.278, 9.677, 0.413], [0.36, 5.003, 8.595], [4.119, 6.278, 2.606], [6.371, 2.874, 4.362], [9.79, 0.398, 2.426], [1.087, 2.426, 10.219], [6.29, 3.793, 7.53], [9.387, 2.693, 0.218], [10.647, 9.516, 5.351], [4.906, 8.683, 10.215], [6.427, 1.227, 6.835], [2.368, 7.228, 9.027], [1.98, 9.278, 3.322], [0.628, 3.729, 2.745], [2.475, 4.548, 6.577], [1.956, 10.236, 10.347], [6.304, 6.235, 4.783], [1.248, 1.642, 7.709], [6.526, 3.945, 10.326], [4.711, 5.881, 10.683], [9.74, 5.777, 3.5], [7.25, 10.721, 3.094], [1.575, 5.311, 0.599], [6.892, 0.508, 9.523]], "Sn": [[7.55, 2.712, 6.136], [9.694, 8.39, 6.798], [9.055, 6.833, 9.888], [7.946, 3.916, 1.112], [9.792, 4.702, 7.128], [6.133, 7.682, 6.104], [1.757, 2.659, 5.998]], "Zn": [[0.388, 8.36, 3.841], [10.154, 0.478, 4.436], [6.168, 1.978, 8.688], [4.548, 2.15, 4.538]]}}, "structure_relaxed_by_dft": {"cubic_cell_side_angstrom": 10.792, "positions_angstrom": {"Ga": [[2.956, 7.791, 2.657], [9.971, 4.024, 4.007], [10.488, 1.919, 8.803], [1.326, 4.213, 9.882], [7.603, 1.759, 3.264], [3.532, 9.529, 0.392], [8.531, 9.574, 2.222], [3.891, 1.56, 1.605], [2.88, 6.407, 10.533], [5.684, 9.728, 3.218], [4.567, 3.921, 10.524], [2.432, 0.228, 3.629]], "In": [[8.015, 6.797, 3.7], [5.396, 4.754, 3.563], [0.186, 2.003, 1.54], [2.443, 4.682, 2.608], [0.152, 9.449, 9.856], [1.83, 9.793, 6.493], [10.705, 6.402, 1.722], [1.701, 6.382, 7.225], [6.884, 9.254, 9.523], [6.444, 5.513, 8.891], [3.983, 8.26, 8.303], [5.714, 7.135, 1.196], [2.807, 1.072, 9.32], [4.174, 3.974, 7.463], [4.926, 10.706, 6.45], [8.237, 0.913, 0.156]], "O": [[6.923, 8.213, 2.56], [0.139, 3.779, 5.613], [7.102, 7.12, 10.227], [1.476, 6.651, 3.16], [3.935, 3.394, 1.365], [4.362, 2.539, 9.148], [10.574, 7.634, 10.738], [9.197, 2.826, 7.765], [4.207, 0.506, 0.176], [3.73, 2.216, 6.335], [2.577, 7.892, 0.819], [6.938, 2.105, 1.488], [5.918, 9.019, 7.568], [8.788, 8.472, 8.599], [3.456, 10.347, 7.955], [8.811, 3.183, 2.836], [5.447, 9.193, 4.976], [5.153, 6.433, 7.513], [2.878, 7.924, 6.424], [8.442, 5.712, 8.272], [4.448, 8.97, 2.07], [3.062, 4.615, 9.364], [8.464, 4.409, 5.561], [2.089, 1.196, 2.052], [3.18, 10.709, 5.306], [8.064, 7.916, 5.662], [6.839, 5.325, 2.139], [10.525, 6.577, 6.47], [8.611, 1.508, 4.919], [9.61, 8.181, 2.768], [4.455, 0.717, 3.197], [9.194, 5.425, 0.524], [1.108, 1.285, 4.633], [9.906, 0.404, 9.594], [0.463, 9.036, 7.829], [3.612, 3.789, 4.074], [8.252, 9.625, 0.408], [0.306, 5.041, 8.6], [4.105, 6.24, 2.595], [6.341, 2.868, 4.353], [9.776, 0.398, 2.378], [1.091, 2.416, 10.193], [6.274, 3.794, 7.495], [9.368, 2.683, 0.186], [10.601, 9.508, 5.332], [4.902, 8.646, 10.194], [6.43, 1.216, 6.827], [2.331, 7.24, 9.009], [1.979, 9.256, 3.332], [0.622, 3.678, 2.742], [2.437, 4.553, 6.58], [1.959, 10.23, 10.335], [6.25, 6.198, 4.76], [1.234, 1.639, 7.674], [6.518, 3.918, 10.279], [4.704, 5.867, 10.645], [9.716, 5.749, 3.478], [7.251, 10.694, 3.098], [1.554, 5.295, 0.626], [6.891, 0.505, 9.489]], "Sn": [[7.536, 2.709, 6.128], [9.656, 8.382, 6.771], [9.052, 6.792, 9.836], [7.922, 3.899, 1.086], [9.761, 4.703, 7.088], [6.089, 7.641, 6.08], [1.765, 2.657, 5.967]], "Zn": [[0.4, 8.306, 3.863], [10.125, 0.475, 4.395], [6.17, 2.002, 8.691], [4.531, 2.12, 4.558]]}}, "run_times": ["r²SCAN response to a field in our DFT code, 4 runs (99 to 102 atoms): 28 to 35 s each on one H100."]}